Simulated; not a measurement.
{"formula": "Pd6Au5Zn", "space_group": "Cmmm", "property": "Mössbauer parameters", "of": {"nucleus": "197Au"}, "method": {"name": "r²SCAN", "program": "dft", "known_error": "Those of linear gold(I) were 11 to 38% too small, and those of square-planar gold(III) up to 1.9 mm/s off, most of all where the measured one is near zero."}, "notes": ["Spin–orbit coupling is left out, which can move the gradients at and beside Au. In our tests it moved some heavy elements' by next to nothing, and Bi's in Bi₂Se₃ by over half.", "Where the asymmetry is near 1, the signs and Vzz's axis say little."], "caution": "Some of these results are doubtful; see the notes after them.", "structure": {"cell": {"a": 4.468, "b": 13.413, "c": 6.385}, "sites": [["Pd", "4k", 0, 0, 0.2659], ["Pd", "8n", 0, 0.3395, 0.256], ["Au", "2b", 0.5, 0, 0], ["Au", "4i", 0, 0.1669, 0], ["Au", "4j", 0, 0.1707, 0.5], ["Zn", "2c", 0.5, 0, 0.5]], "relaxed_in": "r²SCAN", "starting_structure": "a calculated one from the Alexandria database"}, "values": {"sites": {"Au1": {"isomer_shift_mm_per_s": null, "quadrupole_splitting_mm_per_s": -0.27, "Vzz_1e21_V_per_m2": -2.34, "asymmetry": 0.72, "Vzz_axis": "along b"}, "Au2": {"isomer_shift_mm_per_s": null, "quadrupole_splitting_mm_per_s": -0.13, "Vzz_1e21_V_per_m2": -1.13, "asymmetry": 0.89, "Vzz_axis": "along a"}, "Au3": {"isomer_shift_mm_per_s": null, "quadrupole_splitting_mm_per_s": 0.1, "Vzz_1e21_V_per_m2": 0.94, "asymmetry": 0.02, "Vzz_axis": "along c"}}}, "ground_state": {"method": "r²SCAN", "program": "dft", "energy_above_hull_meV_per_atom": 18, "magnetic_order": "none"}, "notes_on_the_results": {"notes": ["The parameters are for atoms at rest. Velocities are for the γ ray of 77.3 keV. The splitting has the sign of eQVzz, for the ground level's tabulated quadrupole moment Q of +547 mb (Stone, IAEA, INDC(NDS)-0833, 2021). A site's number counts its element's sites in the structure's order.", "At Au1 the isomer shift comes out as +1.04 mm/s.", "At Au1, a coarser mesh of k-points changes the quadrupole splitting by 0.02 mm/s.", "At Au2 the isomer shift comes out as +0.62 mm/s.", "At Au2, a coarser mesh of k-points changes the quadrupole splitting by 0.03 mm/s.", "At Au3 the isomer shift comes out as +1.22 mm/s.", "At Au3, a coarser mesh of k-points changes the quadrupole splitting by 0.02 mm/s.", "By Löwdin's projections in the DFT code, Au1's d orbitals hold 9.76 electrons, and dxy + dx²−y² − (dxz + dyz)/2 − dz² is +0.01, with z along the axis of Vzz; Au2's d orbitals hold 9.76 electrons, and dxy + dx²−y² − (dxz + dyz)/2 − dz² is +0.01, with z along the axis of Vzz; Au3's d orbitals hold 9.74 electrons, and dxy + dx²−y² − (dxz + dyz)/2 − dz² is −0.01, with z along the axis of Vzz. These counts move charge from anions to cations, so they compare only between sites with like neighbours, and to about 0.03 electron. A positive imbalance makes Vzz more positive, but uneven p orbitals, which aren't counted, often outweigh it.", "The isomer shift is against a source in Pt, from the density at the nucleus by a straight line that is fitted to the measured shifts of 12 sites. It misses those by nearly a fifth of their range, so the shift isn't given as a value."]}, "run_times": {"this_property": ["r²SCAN single point with electric field gradients (12 atoms, 960 k-points): 50 s on 4 vCPUs (Intel Xeon).", "r²SCAN single point with electric field gradients on a coarser k-mesh as a check (12 atoms, 480 k-points): 34 s on 4 vCPUs (Intel Xeon).", "r²SCAN single point (12 atoms, 480 k-points): 15 s on 16 vCPUs (AMD EPYC).", "Together these used 9.6 vCPU-minutes."]}}